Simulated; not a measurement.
{"formula": "Na2Ca(SO4)2", "space_group": "C2/c", "property": "effective masses", "method": {"name": "r²SCAN without spin–orbit coupling or phonons, as the bare bands' conductivity masses, averaged over each edge's carriers at 300 K", "program": "The DFT code and BoltzTraP2 26.3.1", "known_error": "We have no test on bands as narrow as its holes', whose masses depend strongly on the functional, and whose real carriers often hop as small polarons, while in our tests the electrons' masses of 12 semiconductors were 8% off HSE06's."}, "notes": ["A carrier's mass is the harmonic mean over directions.", "The distance to the next band is the least at one k-point, among the states within 0.1 eV of the edge.", "Values are capped at 50 mₑ. A heavier mass is only rough, and the interpolation's noise can make it far too light.", "Coordinates of k are in the reciprocal axes of the conventional cell.", "The remaining notes are on the crystal's structure and ground state.", "The gap in r²SCAN is typically 20 to 30% too narrow, by our tests."], "values": {"electron_mass_mₑ": 0.54, "electron_masses_by_direction_mₑ": {"along b": 0.52, "at 5° from the normal to the bc plane": 0.53, "at 5° from c": 0.59}, "electron_density_of_states_mass_mₑ": 0.54, "effective_density_of_conduction_states_at_300_K_per_cm3": 9.9e+18, "conduction_bottom_at": "Γ", "distance_to_the_next_conduction_band_eV": 1.35, "hole_mass_mₑ": 7.0, "hole_masses_by_direction_mₑ": {"at 6° from c": 3.2, "at 6° from the normal to the bc plane": 10, "along b": "over 50"}, "hole_density_of_states_mass_mₑ": 13, "effective_density_of_valence_states_at_300_K_per_cm3": 1.1e+21, "valence_top_at": "zone-boundary point k = (0.5, 0.5, −0.5)", "distance_to_the_next_valence_band_eV": 0.0}, "structure": {"cell": {"a": 10.04, "b": 8.278, "c": 8.473, "beta": 111.32}, "sites": [["Na", "8f", 0.1402, 0.0526, 0.4353], ["Ca", "4e", 0, 0.5604, 0.25], ["S", "8f", 0.1852, 0.285, 0.1891], ["O", "8f", 0.1134, 0.128, 0.1331], ["O", "8f", 0.1241, 0.4139, 0.0615], ["O", "8f", 0.1597, 0.2278, 0.7748], ["O", "8f", 0.1616, 0.3354, 0.3455]], "relaxed_in": "r²SCAN", "starting_structure": "a measured one from the Crystallography Open Database"}, "ground_state": {"method": "r²SCAN", "program": "dft", "energy_above_hull_meV_per_atom": 0, "magnetic_order": "none"}, "notes_on_the_results": {"notes": ["Holes, whose edge lies at the zone-boundary point k = (0.5, 0.5, −0.5): 3.19 mₑ at 6° from c, 10.1 at 6° from the normal to the bc plane and 54 along b, with a harmonic mean of 6.97. Their density-of-states mass, with all bands and valleys, is 12.7 mₑ. At the edge's own wavevector, the next band lies 0.15 eV lower. Among the states within 0.1 eV of the edge, that vertical distance falls to zero."]}, "run_times": {"this_property": ["r²SCAN single point with band energies, 5 runs (26 atoms, 32 k-points): from 9 s (bands at 54 k-points) to 73 s (bands at 320 k-points) on 16 vCPUs (AMD EPYC), summing to 2.9 min.", "BoltzTraP2, band interpolation and Boltzmann transport (26 atoms, 12 bands, 516 irreducible k-points): 9 s on 4 vCPUs (AMD EPYC).", "Together these used 47 vCPU-minutes."]}}